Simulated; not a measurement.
{"formula": "NaLiBrCl", "space_group": "P6_3mc", "property": "Bader charges", "method": {"name": "r²SCAN+rVV10, with Bader's analysis of the density", "program": "our DFT code", "known_error": "In our tests on over 100 crystals, our DFT code's and VASP's mean charges of an element differed by 0.01 e in the median, and by about 0.3 e at most, in perchlorates, where our DFT code's match a calculation with all the electrons."}, "notes": ["A Bader charge is not an oxidation state: in a salt it's usually smaller, and in an alloy it also counts how the atoms share the space.", "Our own script averages the atoms' charges, and gives any maximum of the density on a bond between two like atoms of a non-metal or metalloid to those atoms.", "The remaining notes are on the crystal's structure and ground state.", "The gap of a halide in r²SCAN+rVV10 is typically 25 to 35% too narrow, by our tests."], "values": {"mean_charges_e": {"Na": 0.88, "Li": 0.9, "Br": -0.89, "Cl": -0.88}, "mean_basin_volumes_Å3": {"Na": 9.3, "Li": 3.8, "Br": 43.5, "Cl": 38.0}}, "structure": {"cell": {"a": 4.078, "c": 13.194}, "sites": [["Na", "2b", "1/3", "2/3", 0], ["Li", "2a", 0, 0, 0.2354], ["Br", "2b", "1/3", "2/3", 0.6538], ["Cl", "2a", 0, 0, 0.406]], "relaxed_in": "r²SCAN+rVV10", "starting_structure": "a calculated one from the Alexandria database"}, "ground_state": {"method": "r²SCAN+rVV10", "program": "our DFT code", "energy_above_hull_meV_per_atom": 56, "magnetic_order": "none"}, "run_times": {"this_property": ["Our DFT code, r²SCAN+rVV10 single point with Bader charges (8 atoms, 243 k-points): 15 s on 4 vCPUs (Intel Xeon)."]}}